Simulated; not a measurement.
{"formula": "H2Si2O3", "space_group": "R-3", "property": "electric field gradients and quadrupole couplings", "method": {"name": "r²SCAN+rVV10", "program": "dft", "known_error": "In our tests on 74 crystals, 83 quadrupole couplings of various elements lay typically 10% from the measured ones, and within 25% four times in five, though small ones can be far off."}, "notes": ["The gradients are for atoms at rest. Vzz is the tensor's principal value of largest size. A coupling is the size of eQVzz/h, for the isotope's tabulated quadrupole moment Q (Stone, IAEA, INDC(NDS)-0833, 2021). A site's number counts its element's sites in the structure's order.", "Our tests had no ²H. Where water or a CH₃, NH₃ or NH₄ group turns, a measured coupling is an average, and can be far smaller.", "The remaining notes are on the crystal's structure and ground state.", "In a crystal of molecules, the gap in r²SCAN+rVV10 was typically 35 to 45% narrower than by G₀W₀ in our tests."], "structure": {"cell": {"a": 8.898, "c": 14.793}, "sites": [["H", "6c", 0, 0, 0.2189], ["H", "18f", 0.0061, 0.1662, 0.0734], ["Si", "6c", 0, 0, 0.3174], ["Si", "18f", 0.0092, 0.5553, 0.2275], ["O", "18f", 0.0081, 0.4135, 0.158], ["O", "18f", 0.0856, 0.8875, 0.6459]], "relaxed_in": "r²SCAN+rVV10", "starting_structure": "a measured one from the Crystallography Open Database"}, "values": {"sites": {"H1": {"Vzz_1e21_V_per_m2": 1.5, "asymmetry": 0.0, "isotope": "2H", "quadrupole_coupling_size_MHz": 0.104, "highest_NQR_line_MHz": 0.078}, "H2": {"Vzz_1e21_V_per_m2": 1.48, "asymmetry": 0.01, "isotope": "2H", "quadrupole_coupling_size_MHz": 0.102, "highest_NQR_line_MHz": 0.077}, "Si1": {"Vzz_1e21_V_per_m2": -4.4, "asymmetry": 0.0}, "Si2": {"Vzz_1e21_V_per_m2": -4.28, "asymmetry": 0.01}, "O1": {"Vzz_1e21_V_per_m2": 8.51, "asymmetry": 0.23, "Vzz_axis": "at 16° to its shortest bond (to Si)", "isotope": "17O", "quadrupole_coupling_size_MHz": 5.27, "highest_NQR_line_MHz": 1.56}, "O2": {"Vzz_1e21_V_per_m2": 8.5, "asymmetry": 0.23, "Vzz_axis": "at 16° to its shortest bond (to Si)", "isotope": "17O", "quadrupole_coupling_size_MHz": 5.26, "highest_NQR_line_MHz": 1.56}}}, "ground_state": {"method": "r²SCAN+rVV10", "program": "dft", "energy_above_hull_meV_per_atom": 35, "magnetic_order": "none"}, "notes_on_the_results": {"notes": ["By Löwdin's projections, O1's p orbital along the axis of Vzz holds 1.59 electrons, and the two across it 1.81 each on average; O2's p orbital along the axis of Vzz holds 1.59 electrons, and the two across it 1.81 each on average. These counts move charge from anions to cations, so they compare only between sites with like neighbours, and to about 0.03 electron. In our tests such counts followed large changes of a gradient, but not always those of about 10%.", "The remaining notes are on the crystal's structure and ground state.", "Its volume ends 6% smaller than in the measured structure from which it began. The calculation leaves out thermal and zero-point expansion."]}, "run_times": {"this_property": ["r²SCAN+rVV10 single point with electric field gradients (28 atoms, 162 k-points): 9 s on 16 vCPUs (AMD EPYC).", "r²SCAN+rVV10 single point (28 atoms, 162 k-points): 14 s on 16 vCPUs (AMD EPYC).", "Together these used 6.1 vCPU-minutes."]}}